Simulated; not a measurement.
{"formula": "AuF2", "space_group": "I4/mcm", "property": "relaxed structure and formation energy", "method": {"name": "r²SCAN", "program": "dft", "known_error": "On oxides and halides in our tests, it missed measured formation enthalpies by 0.07 eV per atom and volumes by 1% on average. Its competing phases and elements may have used any of our builds. Put on one zero, their energies agreed within 0.13 meV per atom in nine of ten, but about one magnetic run in fifty ended in another state."}, "notes": ["A learned potential took the relaxation's first steps, and DFT finished it. No distortion of lower symmetry was looked for, except any that an order of spins or orbitals brings, so the crystal may be unstable against one.", "The values with spin–orbit coupling rest on a further run, with no atom moved. All the others leave it out.", "The hull is built from a list of measured and predicted phases of these elements, in the same method. Most of those were relaxed by a learned potential and then loosely by DFT, which in a few left the potential's cell as it was.", "In our tests the cohesive energies of 22 transition metals missed by 0.4 eV per atom on average, and a compound carries its elements' errors in proportion.", "A label such as Au1 counts that element's sites, in the structure's order.", "The formation energy is relative to fcc Au and F₂ molecules.", "With spin–orbit coupling a gap in r²SCAN is usually too narrow, so it needn't be nearer the real one than the gap without."], "caution": "Some of these results are doubtful; see the notes after them.", "values": {"formation_energy_eV_per_atom": -0.956, "energy_above_hull_meV_per_atom": 82, "cohesive_energy_eV_per_atom": 2.68, "band_gap_eV": 0.76, "gap_is_direct": false, "least_direct_gap_eV": 0.86, "density_g_per_cm3": 8.65, "volume_Å3_per_atom": 15.04, "magnetic_order": "none", "formation_energy_with_spin_orbit_eV_per_atom": -0.956, "band_gap_with_spin_orbit_eV": 0.55, "least_direct_gap_with_spin_orbit_eV": 0.55, "dimensions_of_bonding": 3, "is_polar": false, "nearest_neighbours_Å": {"Au–F": 1.96}, "neighbours": {"Au1": "8 F at 2.52 Å [AuF₈ square antiprism]", "Au2": "4 F at 1.96 Å [AuF₄ square]", "F": "3 Au (1 at 1.96 and 2 at 2.52 Å)"}, "shortest_distances_of_other_pairs_Å": {"Au–Au": 3.96}, "lowest_mixture_of_other_formulas": [{"formula": "Au3F8", "space_group": "P2_1/c", "share_of_atoms": 0.917, "formation_energy_eV_per_atom": -1.132, "structure_is_from": "the Materials Project"}, {"formula": "Au", "share_of_atoms": 0.083}], "energy_above_that_mixture_meV_per_atom": 82}, "structure": {"cell": {"a": 5.772, "c": 10.835}, "sites": [["Au", "4a", 0, 0, 0.25], ["Au", "4d", 0, 0.5, 0], ["F", "16l", 0.1706, 0.6706, 0.1276]], "relaxed_in": "r²SCAN", "before_relaxation": {"source": "a calculated one from the Alexandria database", "space_group": "I4/mcm", "cell": {"a": 5.86, "c": 11.064}, "sites": [["Au", "4a", 0, 0, 0.25], ["Au", "4d", 0, 0.5, 0], ["F", "16l", 0.1715, 0.6715, 0.1281]]}}, "notes_on_the_results": {"notes": ["Through its 8 F, Au1 shares edges with 4 Au, and corners with 8 Au. Through its 4 F, Au2 shares corners with 8 Au (Au–F–Au 124°).", "Another structure of this formula, one built by analogy with a form of AgF₂, in space group Cmce, lies 20 meV per atom below the crystal. That structure has a formation energy of −0.976 eV per atom and 15.4 Å³ per atom, and is listed with 6 atoms in its primitive cell. On its own mesh of k-points, that structure's gap is 0.8 eV in r²SCAN (a full calculation may find another magnetic order, and a gap that differs by about 1 eV).", "No moments survive from a start with parallel spins.", "The band gap is indirect, from the zone-boundary point k = (0.5, 0.5, 0) to Γ. The least direct gap lies at Γ. Here k is in the reciprocal axes of the conventional cell.", "In our tests on compounds of Rh, Ir, Pd, Pt or Au with oxygen or a halogen, so narrow a gap in r²SCAN was typically 45 to 65% narrower than HSE06's, which may itself be too wide."]}, "run_times": {"relaxation_and_ground_state": ["The learned potential PET-MAD, first guess at the structure, which DFT may not use (12 atoms): 7 s on 4 vCPUs (AMD EPYC).", "r²SCAN single point, 3 runs (12 atoms): from 5 s (75 k-points) to 11 s (256 k-points) on 4 vCPUs (Intel Xeon), summing to 25 s.", "r²SCAN relaxation (12 atoms, 5×5×5 k-mesh, 7 steps): 15 s on 4 vCPUs (Intel Xeon).", "r²SCAN relaxation (12 atoms, 200 k-points, 2 steps): 4 s on 16 vCPUs (Intel Xeon).", "r²SCAN single point with band energies, 2 runs (12 atoms, 147 k-points): 8 s (bands at 14 k-points) and 12 s (bands at 70 k-points) on 4 vCPUs (Intel Xeon).", "r²SCAN+SOC single point with band energies, 2 runs (12 atoms, 75 k-points): 7 s (bands at 10 k-points) and 8 s (with a search for the band edges over many further k-points) on 16 vCPUs (Intel Xeon).", "Together these used 9.5 vCPU-minutes."]}}